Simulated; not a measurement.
{"formula": "Ag4V2O7", "space_group": "Pbca", "property": "a calculation that gave no result", "of": "an insulator's optical gap, which is its quasiparticle gap less the exciton's binding", "method": {"name": "G₀W₀ with the Bethe–Salpeter equation, starting from the crystal as relaxed in r²SCAN", "program": "dft", "in_general": "The lowest singlet exciton's binding energy is taken off G₀W₀'s gap from r²SCAN, which copper can make 1 eV too low. Spin–orbit coupling, phonons and the ions' screening are left out. The result missed 45 measured optical gaps above 3 eV by 0.4 eV on average, against HSE06's 0.8. It was 0.3 eV too high in d⁰ and f⁰ oxides under 5 eV, probably partly because our basis is incomplete, and averaged 0.3 too low above 5 eV. The DFT code calculates the quasiparticle levels and solves the equation. Our own scripts extrapolate both in k-points and basis, subtract the binding from the gap, and use the Wannier–Mott formula for an exciton that is too wide."}, "notes": ["Its times may leave out other runs that it had begun."], "structure": {"cell": {"a": 10.783, "b": 14.11, "c": 18.734}, "sites": [["Ag", "8c", 0.0016, 0.1542, 0.0914], ["Ag", "8c", -0.0045, 0.6195, 0.9164], ["Ag", "8c", 0.005, 0.1132, 0.4237], ["Ag", "8c", 0.0169, 0.1234, 0.9119], ["Ag", "8c", 0.2261, 0.0863, 0.677], ["Ag", "8c", 0.2528, 0.1298, 0.3343], ["Ag", "8c", 0.2498, 0.1224, 0.8343], ["Ag", "8c", 0.2366, 0.1693, 0.1656], ["V", "8c", 0.0127, 0.7385, 0.7388], ["V", "8c", 0.0135, 0.0345, 0.2464], ["V", "8c", 0.242, 0.0102, 0.9978], ["V", "8c", 0.2406, 0.7189, 0.5004], ["O", "8c", 0.0199, 0.0593, 0.7024], ["O", "8c", 0.0376, 0.6406, 0.2064], ["O", "8c", 0.0631, 0.5267, 0.3324], ["O", "8c", 0.0767, 0.7565, 0.3216], ["O", "8c", 0.0932, 0.6701, 0.6799], ["O", "8c", 0.1241, 0.7035, -0.0074], ["O", "8c", 0.1294, 0.0931, 0.0068], ["O", "8c", 0.144, 0.224, 0.7616], ["O", "8c", 0.1573, 0.5116, 0.0676], ["O", "8c", 0.1631, 0.2193, 0.4277], ["O", "8c", 0.1658, 0.6035, 0.501], ["O", "8c", 0.1712, 0.0451, 0.2337], ["O", "8c", 0.1821, 0.2272, 0.5795], ["O", "8c", 0.1834, 0.5159, 0.9175]], "relaxed_in": "r²SCAN", "starting_structure": "a measured one from the Crystallography Open Database"}, "notes_on_the_results": {"notes": ["It was stopped before it finished."]}, "run_times": {"this_calculation": ["G₀W₀@r²SCAN quasiparticle energies with their ground state, 4 runs (208 atoms): from 9.7 min (1 k-point, 8,116 bands, 105 eV screening cutoff) to 40 min (1 k-point, 14,870 bands, 165 eV screening cutoff) on 60 vCPUs (AMD EPYC), summing to 76 min.", "r²SCAN single point with band energies (208 atoms, 18 k-points, bands at 53 k-points): 11 min on 16 vCPUs (AMD EPYC).", "r²SCAN DFPT permittivity and Born charges with their ground state, out of memory (208 atoms, 12 k-points): 24 s on 16 vCPUs (AMD EPYC).", "G₀W₀@r²SCAN quasiparticle energies with their ground state, out of memory (208 atoms, 1 k-point, 260 eV screening cutoff): 3 s on 60 vCPUs (AMD EPYC).", "Together these used 79 vCPU-hours."]}}